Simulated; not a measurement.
{"formula": "YPtP", "space_group": "P6_3/mmc", "property": "Bader charges", "method": {"name": "r²SCAN, with Bader's analysis of the density", "program": "our DFT code", "known_error": "In our tests on over 100 crystals, our DFT code's and VASP's mean charges of an element differed by 0.01 e in the median, and by about 0.3 e at most, in perchlorates, where our DFT code's match a calculation with all the electrons."}, "notes": ["A Bader charge is not an oxidation state: in a salt it's usually smaller, and in an alloy it also counts how the atoms share the space.", "Our own script averages the atoms' charges, and gives any maximum of the density on a bond between two like atoms of a non-metal or metalloid to those atoms.", "Electrons between the atoms, as in an electride, count as an atom's unless the density has a maximum there.", "The values leave out spin–orbit coupling."], "values": {"mean_charges_e": {"Y": 1.86, "Pt": -1.16, "P": -0.71}, "mean_basin_volumes_Å3": {"Y": 14.4, "Pt": 23.6, "P": 19.1}}, "structure": {"cell": {"a": 4.098, "c": 7.847}, "sites": [["Y", "2a", 0, 0, 0], ["Pt", "2c", "1/3", "2/3", 0.25], ["P", "2d", "1/3", "2/3", 0.75]], "relaxed_in": "r²SCAN", "starting_structure": "a calculated one from the Alexandria database"}, "ground_state": {"method": "r²SCAN", "program": "our DFT code", "energy_above_hull_meV_per_atom": 9, "magnetic_order": "none"}, "notes_on_the_results": {"notes": ["The remaining notes are on the crystal's structure and ground state.", "The crystal lies 9 meV per atom above another structure of this formula, one from the Materials Project in space group P-6m2."]}, "run_times": {"this_property": ["Our DFT code, r²SCAN single point with Bader charges (6 atoms, 1,008 k-points): 11 s on 4 vCPUs (AMD EPYC)."]}}